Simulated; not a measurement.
{"formula": "Sr9Sb3N2", "space_group": "P-3m1", "property": "Bader charges", "method": {"name": "r²SCAN+rVV10, with Bader's analysis of the density", "program": "our DFT code", "known_error": "In our tests on over 100 crystals, our DFT code's and VASP's mean charges of an element differed by 0.01 e in the median, and by about 0.3 e at most, in perchlorates, where our DFT code's match a calculation with all the electrons."}, "notes": ["Sites are numbered by element in the order of the structure's list, and are given only where an element's atoms differ by 0.05 e or more.", "A Bader charge is not an oxidation state: in a salt it's usually smaller, and in an alloy it also counts how the atoms share the space.", "Our own script averages the atoms' charges, and gives any maximum of the density on a bond between two like atoms of a non-metal or metalloid to those atoms.", "Electrons between the atoms, as in an electride, count as an atom's unless the density has a maximum there.", "The values leave out spin–orbit coupling."], "values": {"mean_charges_e": {"Sr": 1.27, "Sb": -2.2, "N": -2.0}, "charges_of_unlike_sites_e": {"Sr1": 1.34, "Sr2": 1.24}, "mean_basin_volumes_Å3": {"Sr": 21.9, "Sb": 58.7, "N": 19.9}, "electrons_outside_the_atoms_per_formula_unit": 0.82}, "structure": {"cell": {"a": 7.369, "c": 9.023}, "sites": [["Sr", "3e", 0.5, 0, 0], ["Sr", "6i", 0.1722, 0.8278, 0.3254], ["Sb", "1a", 0, 0, 0], ["Sb", "2d", "1/3", "2/3", 0.6662], ["N", "2d", "1/3", "2/3", 0.1688]], "relaxed_in": "r²SCAN+rVV10", "starting_structure": "a calculated one from the Alexandria database"}, "ground_state": {"method": "r²SCAN+rVV10", "program": "our DFT code", "energy_above_hull_meV_per_atom": 56, "magnetic_order": "none"}, "notes_on_the_results": {"notes": ["The density has maxima away from the nuclei, whose 0.82 electrons per formula unit belong to no atom.", "The basins leave out 3% of the cell, where the density is under 0.001 electrons per bohr³ or belongs to no atom."]}, "run_times": {"this_property": ["Our DFT code, r²SCAN+rVV10 single point with Bader charges (14 atoms, 288 k-points): 15 s on 16 vCPUs (AMD EPYC)."]}}